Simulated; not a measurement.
{"formula": "Ca4GeN4", "space_group": "P2_1/c", "property": "point defect", "of": {"defect": "N vacancy", "site": ["N", "4e", 0.0884, 0.7466, 0.5144]}, "method": {"name": "DD-RSH-CAM supercell at one k-point, with the atoms held where r²SCAN left them after a search in PBEsol, and corrected for its size", "program": "VASP 6.6.1, with our DFT code for the band gap and the permittivities, and pydefect 0.10.1 for the correction", "known_error": "Seven anion vacancies' levels were 0.2 eV from measured ones on average."}, "notes": ["A shallow level's depth isn't the hybrid's own, since the model takes its mass and permittivity from the study in r²SCAN.", "The remaining notes are on the crystal's structure and ground state.", "The gap in r²SCAN is typically 20 to 30% too narrow, by our tests."], "caution": "Some of these results are doubtful; see the notes after them.", "structure": {"cell": {"a": 9.232, "b": 6.027, "c": 11.107, "beta": 116.35}, "sites": [["Ca", "4e", 0.0476, 0.0766, 0.3793], ["Ca", "4e", 0.155, 0.0837, 0.1547], ["Ca", "4e", 0.3533, 0.656, 0.2303], ["Ca", "4e", 0.4222, 0.2443, 0.4557], ["Ge", "4e", 0.2304, 0.6405, 0.4473], ["N", "4e", 0.0884, 0.7466, 0.5144], ["N", "4e", 0.1643, 0.0846, 0.8135], ["N", "4e", 0.3024, 0.612, 0.8839], ["N", "4e", 0.4036, 0.5188, 0.6096]], "relaxed_in": "r²SCAN", "starting_structure": "a measured one from the Crystallography Open Database"}, "values": {"host_band_gap_eV": 2.9, "stable_charges": [3, 2, 1, 0], "further_charges_may_be_stable": true, "transition_levels": [{"charges": "+3/+2", "above_valence_band_eV": 0.86, "below_conduction_band_eV": 2.04}, {"charges": "+2/+1", "above_valence_band_eV": 1.24, "below_conduction_band_eV": 1.66}, {"charges": "+1/0", "above_valence_band_eV": 2.88, "below_conduction_band_eV": 0.02, "kind": "shallow donor"}]}, "ground_state": {"method": "r²SCAN", "program": "our DFT code", "energy_above_hull_meV_per_atom": 0, "magnetic_order": "none"}, "notes_on_the_results": {"notes": ["Charges from +3 to +1 were calculated, in a supercell of 72 atoms whose images lie 11.0 Å apart. There, at one mean-value k-point, away from Γ, VASP relaxed nine defect structures with PBEsol, and then, with r²SCAN, the best at each charge that the defect held. A relaxation stops, often at its first step in the second functional, once it is predicted to gain under 4 meV more in the first or 8 meV in the second, and that gain is counted. One that runs out of steps may have up to 50 meV left. The size correction (after Kumagai and Oba) uses a static permittivity of 13.9 to 17.0 by axis. Of three sites it is on the one that is lowest at a charge of +3, by 0.15 and 0.17 eV in PBEsol. Its other charges were started only there, and on another site its levels may differ. Of the four sites that N has, only three were calculated.", "VASP then ran DD-RSH-CAM on three of the defect's structures and on the perfect cell, with the atoms held. Those are the states that were stable in r²SCAN or might become so, and the hybrid hasn't tested any other charge. The valence-band top is the perfect cell's highest level, moved by r²SCAN's step from its k-point to the true top, and the gap of 2.9 eV is DD-RSH-CAM's by our DFT code. DD-RSH-CAM's share of exact exchange falls from 100% at short range to 18% at long range, which is the inverse of the crystal's electronic permittivity, and is half way between at 0.4 Å.", "As the Fermi level rises through the gap, the defect's charge goes from +3 to +2, then +1, then 0. (+3/+2) lies 0.86 eV above the valence-band top and 2.04 eV below the conduction-band bottom. (+2/+1) lies 1.24 eV above the valence-band top and 1.66 eV below the conduction-band bottom. (+1/0) is shallow: no supercell had that charge, and a hydrogen-like model with a calculated band mass of 0.39 free-electron masses binds it by roughly 0.024 eV. No negative state was found to be stable in the gap.", "Counting from the valence-band top, the study from r²SCAN's energies, in HSE06's gap of 2.5 eV, has (+3/+2) at 0.47 eV; (+2/+1) at 0.83 eV; (+1/0) shallow, about 0.024 eV from the conduction-band bottom by a hydrogen-like model. That puts (+3/+2) 1.99 eV and (+2/+1) 1.62 eV below HSE06's conduction-band bottom.", "At a charge of +3, its nearest Ge (at first 1.88 Å away) moves about 0.25 Å outwards. At a charge of +2, with one unpaired electron and 74% of the atoms' spin on three N and one Ge, its nearest Ge (at first 1.88 Å away) moves about 0.05 Å outwards. At a charge of +1, its nearest Ge (at first 1.88 Å away) moves about 0.1 Å inwards.", "At a charge of +1, DD-RSH-CAM leaves a force of 0.8 eV/Å, net of any in the perfect cell, on an atom, so that state might gain up to some tenths of an eV by relaxing.", "No run was made at a charge of 0, so a deeper state there isn't ruled out. No run was made at a negative charge, since the search stops where PBEsol shows no level of the defect's own for more electrons, so such a state isn't ruled out. No search was made for a distortion that traps its electron on the host's atoms, and one so light is taken to stay free."]}, "run_times": {"this_property": ["Our DFT code, r²SCAN DFPT permittivity and Born charges with their ground state (36 atoms, 36 k-points, further k-points of its own for the field's response): 7 s on one H100 GPU.", "Our DFT code, RPA@r²SCAN dielectric matrix at one q-point with its ground state (36 atoms, 2 k-points, 2,310 empty bands, 100 eV screening cutoff): 67 s on 16 vCPUs (AMD EPYC).", "Our DFT code, DD-RSH-CAM single point (36 atoms, 16 k-points): 2.8 min on 32 vCPUs (Intel Xeon).", "Our DFT code, r²SCAN single point (36 atoms, 16 k-points): 25 s on 4 vCPUs (Intel Xeon 6975P-C).", "Our DFT code, HSE06 single point (36 atoms, 16 k-points): 2.5 min on 32 vCPUs (Intel Xeon).", "Our DFT code, r²SCAN single point with band energies (36 atoms, 50 k-points, bands at 4 k-points): 47 s on 4 vCPUs (Intel Xeon 6975P-C).", "Our DFT code, r²SCAN DFPT Γ-point phonons, permittivity and Born charges with their ground state (36 atoms, 36 k-points, further k-points of its own for the field's response): 10 s on one H100 GPU.", "pydefect, finite-size charge corrections, 15 runs: 2 to 3 s each on 4 vCPUs, summing to 32 s.", "Its runs, timed or not, include those on the perfect crystal, and the semilocal search for the defect's structures."]}}